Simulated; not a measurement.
{"step": "In–O + NH₃ → In–NH₂ + H–O", "site": "one of the stack's own In–O bonds", "place": "0.4 Å into the amorphous SiO₂ from interface 1, amorphous InGaZnO₄ under amorphous SiO₂", "stack": "amorphous SiO₂ on amorphous InGaZnO₄ (model 2)", "series": ["the reactions of one bond (at In36–O87, one of the stack's own In–O bonds) in a stack of amorphous SiO₂ on amorphous InGaZnO₄ (model 2), by the reagent", "the step X–Y + NH₃ → X–NH₂ + H–Y (X and Y are the bond's own atoms), at the bonds of one interface in a stack of amorphous SiO₂ on amorphous InGaZnO₄ (model 2), at interface 1, amorphous InGaZnO₄ under amorphous SiO₂"], "model": "The clean cell has 245 atoms and is 11.0 × 11.0 Å in the plane. It repeats 14 Å of amorphous InGaZnO₄ and 13 Å of amorphous SiO₂, with no vacuum. The periodic stack has 14 Å of amorphous InGaZnO₄ and 13 Å of amorphous SiO₂, with two abrupt interfaces and no hydrogen. Both glasses were melted and quenched together, with walls to keep their cations from mixing, on the learned potential NEP89, and then annealed on the learned potential PET-MAD, while a restraint kept the layers from polarising along the normal. This one was chosen from 8 that r²SCAN relaxed, by their energies, gaps, built-in fields and odd coordinations. r²SCAN aged it by keeping whichever of 280 local disturbances lowered it, and relaxed its atoms and its period at a fixed area. It is one model of many possible local structures.", "method": "Plane-wave PAW DFT in our DFT code, with waves that fade out about a cutoff of 510 eV and end at 561, the one k-point (¼, ¼, ¼) and 0.01 eV of Gaussian smearing. A model of springs sketched routes for this step, with its possible partners and the sides from which they meet. PET-MAD and another learned potential followed those, and proposed 2 routes. The meta-GGA r²SCAN took a single point at each one's top, and relaxed the ends of each, with all atoms free in a fixed lattice. It ran a climbing-image nudged elastic band of five inner images on 1 of them. That path dipped under an end, so it was run again from the dip. The screened hybrid HSE06 then relaxed that route's ends and band again. The values in the double range-separated hybrid HISS are single points on HSE06's structures. The values in r²SCAN+rVV10 and the GGA RPBE are single points on r²SCAN's structures. The periodic images of each stage's fitted dipole are removed by this study's own model of layered dielectrics. Every functional's start, top and end were solved with a search for lower electronic states. This is one step at one site of one model, and another mechanism can be lower. The energies have no vibrations, tunnelling or temperature.", "known_errors": "Against 10 measured activation energies of H₂'s reaction with dangling bonds and of the H's loss, with zero-point terms, HSE06 was 0.35 eV off on average (16% of their size). That missed our marks, but beat predicting no change between like cases. The others' mean misses were: HISS 0.36 eV (17%), r²SCAN 0.39 eV (18%). At the Si and Ge of a channel, its barriers counted from H₂ in the gas were on average 0.33 eV too low (21%), and its energies to free an H atom 0.48 eV too high (18%). Some of the measured barriers count from H₂ dissolved in the oxide, which could move that first error by 0.1 eV (6%) either way. Those are all in Si, SiGe, SiC or SiO₂, and no other material's, passivant's or step's energy was checked. In 162 cases drawn at random, a wider search from another seed found a top over 0.1 eV lower in r²SCAN for 11, by up to 1.05 eV (65% of its barrier). In 124 cases, VASP's r²SCAN barrier on the same structures differed by 0.01 eV on average (0.9%).", "notes": ["In HSE06 and r²SCAN the step between the relaxed ends differs from its name, as Si149–N246 also forms.", "In HSE06 and r²SCAN an atom over 5 Å away moves by over 0.4 Å between the ends, so the energies may include a change in the stack itself."], "conventions": "The reaction energy is the end's less the start's. Each is this route's own local minimum, with the reactants or the products side by side, and their lowest form can lie well under it. Atoms keep their numbers in the clean stack, but for added ones and the site's own H, which follow those, and z runs across the layers. Each near atom is given in one periodic image, so a bond may cross the cell's edge. An IAO charge is an atom's charge in our DFT code's intrinsic atomic orbitals.", "bonds_in_HSE06": {"broken": ["N246–H249"], "formed": ["In28–O207", "In36–O134", "O87–H249", "Si149–N246"]}, "reverse_barrier_eV": {"HSE06": 0.15, "HISS": 0.16, "r²SCAN": 0.39, "r²SCAN+rVV10": 0.4, "RPBE": 0.44}, "eV over the neutral site alone and NH₃ in the gas": {"start": {"HSE06": -0.34, "HISS": -0.43, "r²SCAN": -0.58, "r²SCAN+rVV10": -0.84, "RPBE": 0.43}, "top": {"HSE06": 2.63, "HISS": 2.75, "r²SCAN": 2.56, "r²SCAN+rVV10": 2.26, "RPBE": 3.36}, "end": {"HSE06": 2.48, "HISS": 2.59, "r²SCAN": 2.17, "r²SCAN+rVV10": 1.87, "RPBE": 2.91}}, "agreement_of_the_functionals": {"spread_of_the_barrier": "0.26 eV, or 9% of HSE06's barrier", "all_give_the_reaction_energy_one_sign": true}, "paths": {"HSE06": {"distance_along_it_angstrom": [0.0, 1.83, 2.07, 3.97, 6.33, 8.48, 10.84], "uncorrected_energy_eV": [0.0, 0.08, 0.08, 2.36, 2.69, 2.97, 2.82], "lengths_angstrom": {"In28–O207": [3.6, 3.66, 3.65, 3.67, 3.62, 2.71, 2.32], "In36–O87": [3.57, 3.65, 3.65, 3.6, 3.81, 3.84, 3.85], "In36–O134": [3.35, 3.36, 3.34, 3.32, 3.27, 2.38, 2.18], "O87–H249": [2.44, 2.54, 2.43, 0.99, 0.97, 0.97, 0.98], "Si149–N246": [3.41, 3.46, 3.43, 3.18, 2.29, 1.98, 1.89], "N246–H249": [1.02, 1.02, 1.02, 2.25, 3.38, 3.31, 3.29]}}, "r²SCAN": {"distance_along_it_angstrom": [0.0, 1.35, 2.57, 4.09, 5.55, 6.98, 8.28], "uncorrected_energy_eV": [0.0, 0.23, 2.29, 2.75, 3.14, 2.95, 2.75], "lengths_angstrom": {"In28–O207": [3.6, 3.65, 3.67, 3.54, 2.89, 2.39, 2.36], "In36–O87": [3.58, 3.64, 3.62, 3.77, 3.84, 3.86, 3.86], "In36–O134": [3.35, 3.32, 3.3, 3.1, 2.46, 2.23, 2.21], "O87–H249": [2.44, 2.0, 1.01, 0.98, 0.97, 0.97, 0.98], "Si149–N246": [3.39, 3.29, 3.1, 2.41, 2.05, 1.94, 1.91], "N246–H249": [1.02, 1.02, 1.91, 2.54, 2.55, 2.62, 3.31]}}}, "hydrogen's_vibrations_in_r²SCAN": {"moving_atoms_with_all_others_held": ["H249"], "harmonic_modes_per_cm": {"start": [1012, 1236, 3372], "top": [526, 1074, 3499], "end": [726, 1146, 3351]}, "note": "The top's unstable mode needs atoms that are held here, so it isn't among these, and the top's zero-point term keeps a mode too many.", "zero_point_energy_to_add_eV": {"barrier": {"H": -0.032, "D": -0.023}, "reverse_barrier": {"H": -0.008, "D": -0.005}, "reaction_energy": {"H": -0.025, "D": -0.017}}}, "electrons_in_HSE06": {"gap of amorphous InGaZnO₄, eV": 2.62, "start": {"iao_charges": {"N246": -0.72, "H247": 0.34, "H248": 0.32, "H249": 0.34, "In36": 1.27, "O87": -0.91}}, "top": {"iao_charges": {"N246": -0.83, "H247": 0.3, "H248": 0.3, "H249": 0.44, "In36": 1.26, "O87": -0.73}, "localised orbitals over the valence edge of amorphous InGaZnO₄": [{"eV": -0.31, "spin": "both", "filling": 1.0, "largest_shares": {"N246": 0.22, "O104": 0.14, "O134": 0.06, "O233": 0.05}}]}, "end": {"iao_charges": {"N246": -0.84, "H247": 0.3, "H248": 0.3, "H249": 0.43, "In36": 1.27, "O87": -0.74}, "localised orbitals over the valence edge of amorphous InGaZnO₄": [{"eV": -0.16, "spin": "both", "filling": 1.0, "largest_shares": {"N246": 0.26, "O104": 0.15, "O134": 0.12, "O76": 0.05}}]}}, "ends_in_HSE06": {"start": [{"atom": "N246", "bonds_angstrom": {"H248": 1.011, "H249": 1.015, "H247": 1.022, "In36": 2.183}, "bond_angles_degrees": [104.1, 105.6, 109.6, 109.7, 113.7, 114.2]}, {"atom": "H247", "bonds_angstrom": {"N246": 1.022}}, {"atom": "H248", "bonds_angstrom": {"N246": 1.011}}, {"atom": "H249", "bonds_angstrom": {"N246": 1.015}}, {"atom": "In36", "bonds_angstrom": {"O120": 2.051, "O221": 2.074, "O192": 2.137, "N246": 2.183, "O233": 2.184}}, {"atom": "O87", "bonds_angstrom": {"Si158": 1.595, "Si149": 1.606}, "bond_angles_degrees": [133.6]}], "end": [{"atom": "N246", "bonds_angstrom": {"H248": 1.01, "H247": 1.013, "Si149": 1.893, "In36": 2.158}, "bond_angles_degrees": [101.1, 102.9, 108.1, 110.7, 111.2, 120.8]}, {"atom": "H247", "bonds_angstrom": {"N246": 1.013}}, {"atom": "H248", "bonds_angstrom": {"N246": 1.01}}, {"atom": "H249", "bonds_angstrom": {"O87": 0.977}}, {"atom": "In36", "bonds_angstrom": {"O221": 2.102, "O120": 2.154, "N246": 2.158, "O134": 2.183, "O233": 2.231, "O192": 2.346}}, {"atom": "O87", "bonds_angstrom": {"H249": 0.977, "Si158": 1.707, "Si149": 1.764}, "bond_angles_degrees": [111.5, 114.7, 117.0]}]}, "near_atoms_in_HSE06_angstrom": {"start": {"H249": [1.17, 3.23, 0.19], "O87": [0.18, 1.12, -0.52], "Si158": [1.35, 0.7, -1.53], "O210": [-1.34, -2.0, 0.21], "O205": [-2.32, 0.31, -0.5], "O128": [2.35, -0.07, -0.56], "Si149": [-1.35, 1.57, -0.73], "Si174": [-2.41, -1.26, -0.75], "O99": [0.79, -0.17, -2.81], "H247": [1.55, 4.83, -0.05], "O104": [-1.55, 2.64, 0.47], "N246": [0.96, 4.06, -0.35], "O192": [2.17, 1.89, -2.2], "O140": [1.38, 2.5, 2.12], "O90": [-1.47, 2.24, -2.18], "H248": [-0.01, 4.28, -0.14], "O204": [-0.42, -4.21, -0.6], "Si156": [-2.67, 3.78, 0.29], "In36": [1.38, 3.86, -2.48], "Si143": [2.7, 3.46, 2.41], "O193": [3.49, 3.5, 1.03], "O177": [-2.08, 4.86, -0.77], "O221": [1.35, 2.95, -4.35], "Si157": [-1.29, -5.06, -1.71], "Si168": [4.27, 4.42, -0.03], "O233": [-0.27, 5.25, -2.8], "O116": [2.15, 4.88, 2.96], "In28": [3.7, -4.17, -1.95], "O134": [3.29, -5.38, -0.37], "O120": [2.78, 5.27, -2.99], "O207": [-5.37, 5.1, 0.55]}, "top, those over 0.1 Å from the start": {"H249": [0.0, 0.0, 0.0], "O87": [0.28, 0.83, -0.43], "Si158": [1.43, 0.54, -1.67], "O210": [-1.37, -1.79, 0.2], "O205": [-2.07, 0.51, -0.77], "O128": [2.03, -0.69, -0.88], "Si149": [-1.06, 1.9, -0.81], "Si174": [-2.38, -1.04, -0.85], "O99": [0.65, 0.06, -2.99], "H247": [1.01, 2.94, 0.09], "O104": [-1.66, 2.58, 0.55], "N246": [0.42, 3.21, -0.69], "O192": [2.4, 1.71, -2.06], "O90": [-1.39, 2.43, -2.29], "H248": [-0.02, 4.06, -0.37], "O204": [-0.48, -4.06, -0.58], "In36": [1.65, 3.88, -2.31], "O193": [3.64, 3.49, 1.21], "O177": [-1.98, 4.88, -0.73], "O221": [1.53, 2.96, -4.21], "Si168": [4.05, 4.3, -0.1], "O233": [-0.05, 5.35, -2.68], "In28": [3.91, -4.44, -1.92], "O134": [2.81, -5.88, -0.65], "O120": [3.13, 5.11, -3.12], "O207": [-5.78, 5.43, 0.16]}, "end, those over 0.1 Å from the start": {"H249": [-0.06, 0.0, -0.03], "O87": [0.27, 0.82, -0.44], "Si158": [1.53, 0.5, -1.55], "O210": [-1.27, -1.64, 0.11], "O205": [-1.98, 0.56, -1.2], "O128": [2.24, -0.44, -0.49], "Si149": [-0.99, 1.94, -0.96], "Si174": [-2.27, -0.99, -1.03], "H247": [0.98, 2.91, 0.1], "O104": [-1.77, 2.44, 0.38], "N246": [0.4, 3.19, -0.68], "O192": [2.38, 1.71, -2.08], "O90": [-1.17, 2.53, -2.46], "H248": [-0.02, 4.05, -0.35], "O204": [-0.66, -4.05, -0.55], "In36": [1.59, 3.91, -2.32], "Si143": [2.65, 3.52, 2.5], "O193": [3.63, 3.6, 1.23], "O177": [-1.99, 4.79, -0.85], "O221": [1.59, 2.98, -4.21], "Si168": [3.84, 4.37, -0.15], "O233": [-0.04, 5.39, -2.68], "O116": [2.08, 4.94, 2.99], "In28": [3.91, -4.36, -1.92], "O134": [2.51, -5.97, -0.69], "O120": [3.17, 5.16, -3.09], "O207": [-6.2, 5.73, 0.01]}}, "run_times": ["r²SCAN relaxation in our DFT code (245 atoms): 64 s on 16 vCPUs (AMD EPYC).", "r²SCAN single point with a search for lower states in our DFT code, 4 runs (245 to 249 atoms): 119 to 200 s each on 16 vCPUs (AMD EPYC, Intel Xeon).", "sketches of the reaction's routes from a model of springs: 6 s on 2 vCPUs (AMD EPYC).", "searches for saddles and their ends with a learned potential, and not DFT (249 atoms): 147 s on one shared H100.", "r²SCAN single point in our DFT code, 2 runs (249 atoms): 42 to 52 s each on 16 vCPUs (AMD EPYC, Intel Xeon).", "r²SCAN relaxation of a reaction's end in our DFT code, 6 runs (249 atoms): 105 to 366 s each on 16 vCPUs (AMD EPYC, Intel Xeon).", "search of the reaction's routes with the learned potential PET-MAD (249 atoms): 1,739 s on 16 vCPUs (AMD EPYC).", "r²SCAN elastic band in our DFT code, 2 runs (249 atoms): 1,091 to 1,698 s each on 16 vCPUs (AMD EPYC, Intel Xeon).", "HSE06 relaxation in our DFT code (245 atoms): 499 s on 16 vCPUs (AMD EPYC).", "HSE06 single point with a search for lower states in our DFT code, 4 runs (245 to 249 atoms): 34 to 36 s each on one H200.", "HSE06 relaxation of a reaction's end in our DFT code, 2 runs (249 atoms): 16 to 22 s each on one H200.", "HSE06 elastic band in our DFT code (249 atoms): 142 s on one H200.", "HISS single point with a search for lower states in our DFT code, 4 runs (245 to 249 atoms): 53 to 63 s each on one H200.", "RPBE single point with a search for lower states in our DFT code, 4 runs (245 to 249 atoms): 85 to 151 s each on 16 vCPUs (AMD EPYC, Intel Xeon).", "r²SCAN+rVV10 single point with a search for lower states in our DFT code, 4 runs (245 to 249 atoms): 113 to 203 s each on 16 vCPUs (AMD EPYC, Intel Xeon).", "r²SCAN displacements of hydrogen in our DFT code, 3 runs (249 atoms): 173 to 358 s each on 16 vCPUs (AMD EPYC, Intel Xeon)."]}